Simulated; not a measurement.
{"property": "capture of carriers at a defect's level", "host": "α-Al₂O₃", "formula": "Al2O3", "space_group": "R-3c", "defect": "P on a site of Al", "symbol": "P_Al", "level": "(-3/-4)", "series": ["Capture at the levels of P_Al in α-Al₂O₃", "Capture at the (-3/-4) level of P_Al in α-Al₂O₃, alone and with a neighbouring defect", "Capture at the (-3/-4) level of defects on a site of Al in α-Al₂O₃", "Capture at the (-3/-4) level of P on a cation's site, in several hosts"], "method": "Every value is calculated by DFT, and not measured, in our plane-wave PAW DFT code. Each is under its method's name: the screened hybrid HSE06; DD-r²SCAN, which is r²SCAN with a share of 1/ε∞ = 0.322 of unscreened exact exchange; the middle-range hybrid HISS; or plain r²SCAN, whose gap is too narrow. The cell has 190 sites, on r²SCAN's lattice, with one mean-value k-point and smooth cutoffs centred on 510 eV (HSE06 and HISS) and 540 eV (DD-r²SCAN and r²SCAN). Each charge's start came from a search of many sites, shapes and spins in r²SCAN and HSE06. HSE06 relaxed those starts. To find two states that a downhill path joins, one charge's structure is then given the other charge and relaxed. Each method relaxed both states at those spins, and followed each along the line through the minima, with closed shells kept unpolarised. Lower electronic states were searched for at both minima's structures, and not at the other points. The points take a looser SCF tolerance than the default, which moved a test's energy by under 0.2 meV. Where the carrier leaves its orbital on the defect, the difference of the two curves is extended as a straight line. Levels have Kumagai and Oba's correction (Phys. Rev. B 89, 195205), and count from that method's own band edges. The ions beyond the cell are added, as a second vibration that a point charge displaces, to the relaxation energies, Huang–Rhys factors, light, barriers and cross-sections. Cross-sections follow Alkauskas, Yan and Van de Walle (Phys. Rev. B 90, 075202), on each method's anharmonic curves. All take HSE06's electron–phonon coupling with the bands within 26 meV of the edge, uncorrected for the cell's charge, and a point charge's Sommerfeld factor at HSE06's harmonic mean mass. That analysis is by our own code. There is no spin–orbit coupling, dispersion term, vibrational entropy or narrowing of the gap by vibrations.", "lab_check": {"result": "This kind missed most of the marks that were set before it was compared with measurements. Only its levels passed. The figures are HSE06's, mostly for Si, Ge and GaN, and no gate oxide or silicon nitride was checked.", "levels": "Passed in HSE06 and DD-r²SCAN, and missed in the other two. 55 of 57 were found, and missed by 0.13 eV on average (10% of the gap), and by up to 0.67. DD-r²SCAN's missed by 0.13, HISS's by 0.18 and r²SCAN's by 0.28. Differences within a host missed by 0.14 eV, which is 90% of their mean size, though those over 0.2 eV had the right sign in 93% of pairs. The only three in oxides (Ga₂O₃ and ZnO) were all about 0.4 eV too shallow (34 to 71% of their depth). HSE06's gaps of GaN and AlN are 8% too narrow, and the other hybrids' 5 to 16% too wide. Oxides' gaps may be further off.", "relaxation_energies": "Missed. 20 were too large by 0.17 eV on average (53% of the measured mean), as an offset and not a factor, and the other hybrids' were larger still. In GaN about 0.07 eV of that comes from how the measured ones are defined. Changes within a host were good to 28%, and those over 0.1 eV had the right sign in 96% of pairs. Ten phonon energies were 37% too low, largely as they leave out the ions beyond the cell.", "light": "Missed. All 16 energies were too low, by 0.45 eV on average (17%; DD-r²SCAN's missed by 12% and HISS's by 11%) and by up to 1.3 in ZnO, though changes over 0.2 eV within a host all had the right sign. Ten widths in GaN were within 11% on average, but their order was unreliable.", "cross_sections": "Missed badly. 30 of 44 got a value. The 16 that release under three times their relaxation energy were off by a median factor of 10, and by up to 10⁵. The other 14 were off by a median factor of about 6,000, and by up to 10¹⁰ or more, nearly all too low, as were all 7 at attractive centres.", "barriers": "Missed. The cross-sections' own had a value for only 11, which missed by 0.02 eV on average, or as much as their size. Of the 16 classical barriers on the curves, 8 were under 0.1 eV, and the rest were 0.12 to 2.3 eV. So a high barrier or a small cross-section here doesn't show that the real capture is slow."}, "known_error": "A random sample, of 69 levels of 25 defects, was repeated in HSE06 in a cell about twice as large, at one k-point. In gaps over 2 eV the levels moved by 0.3% of the gap on average, the relaxation energies by 1.5% of their mean and the barriers by 5% of theirs. In narrower gaps those were 1.3%, 7% and 27%, the last mostly in a few cases. Cross-sections typically moved under twofold, but at worst by over 10⁵ (in Ge). By the later, fuller set of those repeats, about one in nine distances between the minima, and one in seven Huang–Rhys factors, moved by 10% or more. Searching 26 crossings in all coordinates changed their barriers by about 20% of their mean, and lowered 5 by over 0.1 eV. In a small cell, VASP's HSE06 repeated 172 sums of the two relaxation energies to 0.3% of their mean in the wider gaps, and to 0.5% in the narrower. In one more it ended in another electronic state, and was 55% higher. A barrier that rests on an extended curve is rough. Searching 47 defects again, with three times the random moves, found a state that was over 0.1 eV lower at 5 of their 154 stable charges (3%), all in oxides.", "definitions": "Q is the mass-weighted distance along the straight line from the higher charge's minimum (x = 0) to the lower's (x = 1). A charge's relaxation energy is its energy at the other's structure above its own minimum. Its phonon energy is from the cell's curvature along Q about that minimum, and its Huang–Rhys factor counts the phonons in its relaxation. A barrier on the curves is the least classical energy at which the two states meet, with the carrier at its band's edge. Tunnelling or a crossing off the line can make a real activation energy far lower, and a repulsive centre's field adds to it. Marcus's is (released − λ)²/4λ, for the mean relaxation energy λ, where the two are within twofold. A capture is inverted if it releases more than the final charge's relaxation energy. Light's energies are vertical ones, between the level and that band's edge. They're given where they lie in the gap and both charges keep the carrier on the defect, and don't show that it glows. A width is at half height, for a Gaussian. It takes one vibration along the line for all those in the cell, and so is narrower than they would give wherever soft and stiff ones both take part. A cross-section is for direct capture by many phonons alone, into one final structure, and is the coefficient over √(3kT/m), with the density-of-states mass. It leaves out capture through excited or hydrogen-like states, other vibrations, Auger capture and light, so a real one can be far larger. The carrier is taken to be in its band, though many oxides trap holes by themselves. A host's atom between the sites, with an empty site beside it, has sometimes just swung aside by about 1 Å, with its bonds whole. A small v is a vacancy.", "notes_with_values_in_HSE06_unless_they_name_another_method": ["Some of these results are doubtful; see the notes after them."], "band_gap_eV": {"HSE06": 8.11, "DD-r²SCAN": 10.15, "HISS": 9.45, "r²SCAN": 7.15}, "level_above_valence_band_eV": {"HSE06": 7.09, "DD-r²SCAN": 8.21, "HISS": 7.76, "r²SCAN": 6.39}, "distance_between_the_minima_u½Å": {"HSE06": 2.92, "DD-r²SCAN": 3.25, "HISS": 3.21, "r²SCAN": 2.85}, "longest_move_of_an_atom_Å": {"HSE06": 0.28, "DD-r²SCAN": 0.32, "HISS": 0.31, "r²SCAN": 0.26}, "part_of_each_relaxation_energy_from_ions_beyond_the_cell_eV": 0.39, "states": [{"charge": -3, "net_spin_μB": 1, "structure_in_HSE06": "One P lies 0.84 Å from a 6-fold site of Al, with 3 O at 1.87 to 2.38 Å and 1 Al at 2.31 Å. Of the host's other atoms, these have drawn apart: O–Al from 1.97 to 2.62 Å, Al–O from 1.97 to 2.66 Å and Al–O from 1.97 to 2.64 Å.", "relaxation_energy_eV": {"HSE06": 1.77, "DD-r²SCAN": 1.89, "HISS": 1.89, "r²SCAN": 1.74}, "phonon_energy_meV": {"HSE06": 38, "DD-r²SCAN": 36, "HISS": 37, "r²SCAN": 38}, "Huang_Rhys_factor": {"HSE06": 40.0, "DD-r²SCAN": 45.0, "HISS": 44.0, "r²SCAN": 39.0}}, {"charge": -4, "net_spin_μB": 0, "structure_in_HSE06": "One P lies 0.96 Å from a 6-fold site of Al, with 2 O at 1.80 to 2.05 Å and 2 Al at 2.24 to 2.27 Å. Of the host's other atoms, these have drawn apart: O–Al from 1.97 to 2.72 Å, Al–O from 1.97 to 2.83 Å and Al–O from 1.97 to 2.84 Å.", "relaxation_energy_eV": {"HSE06": 1.98, "DD-r²SCAN": 2.13, "HISS": 2.14, "r²SCAN": 1.94}, "phonon_energy_meV": {"HSE06": 44, "DD-r²SCAN": 41, "HISS": 42, "r²SCAN": 45}, "Huang_Rhys_factor": {"HSE06": 40.0, "DD-r²SCAN": 46.0, "HISS": 45.0, "r²SCAN": 38.0}}], "electron_capture": {"reaction": "P_Al(-3) + e⁻ → P_Al(-4)", "centre": "repulsive", "energy_released_eV": {"HSE06": 1.03, "DD-r²SCAN": 1.94, "HISS": 1.69, "r²SCAN": 0.76}, "barrier_on_the_curves_eV": {"DD-r²SCAN": 0.0, "HISS": 0.03}, "Marcus's_barrier_eV": {"HSE06": 0.1, "DD-r²SCAN": 0.0, "HISS": 0.01, "r²SCAN": 0.16}, "absorbed_light_that_frees_the_carrier_eV": {"HSE06": 2.8, "DD-r²SCAN": 3.83, "HISS": 3.58, "r²SCAN": 2.5}, "doubts_on_the_cross_section": "A point charge overstates the repulsion of so heavy or weakly screened a carrier.", "direct_multiphonon_cross_section_at_300_K_cm²": {"HSE06": 1.4e-22, "DD-r²SCAN": 8.4e-21, "HISS": 3.9e-21, "r²SCAN": 1.1e-23}, "its_range_among_the_hybrids_in_decades": 1.8, "in_HSE06": {"coupling_eV_per_u½Å": 0.012, "coupling_taken_at": "P_Al(-4)", "Sommerfeld_factor_at_300_K": 7.3e-06, "coefficient_at_300_K_cm³_per_s": 2.6e-15, "cross_section_cm²": {"150 K": 1.1e-24, "450 K": 1.5e-21}, "its_activation_energy_near_300_K_eV": 0.17}}, "hole_capture": {"reaction": "P_Al(-4) + h⁺ → P_Al(-3)", "centre": "attractive", "energy_released_eV": {"HSE06": 7.09, "DD-r²SCAN": 8.21, "HISS": 7.76, "r²SCAN": 6.39}, "barrier_rests_on_an_extended_curve_in": "HSE06, DD-r²SCAN, HISS and r²SCAN", "barrier_on_the_curves_eV": {"HSE06": "over 2.5", "DD-r²SCAN": "over 2.5", "HISS": "over 2.5", "r²SCAN": "over 2.5"}, "Marcus's_barrier_eV": {"HSE06": "over 2.5", "DD-r²SCAN": "over 2.5", "HISS": "over 2.5", "r²SCAN": "over 2.5"}, "emitted_light_eV": {"HSE06": 5.32, "DD-r²SCAN": 6.32, "HISS": 5.87, "r²SCAN": 4.65}, "its_width_at_0_K_eV": {"HSE06": 0.68, "DD-r²SCAN": 0.67, "HISS": 0.68, "r²SCAN": 0.68}, "doubts_on_the_cross_section": "In HSE06 the capture releases over three times its relaxation energy, where one vibration gives far too little, and other routes usually take over. An attractive centre often captures much faster through its hydrogen-like states.", "direct_multiphonon_cross_section_at_300_K_cm²": {"HSE06": "under 1e-24", "DD-r²SCAN": "under 1e-24", "HISS": "under 1e-24", "r²SCAN": "under 1e-24"}, "in_HSE06": {"coupling_eV_per_u½Å": 0.019, "coupling_taken_at": "P_Al(-4)", "Sommerfeld_factor_at_300_K": 61.0}}, "agreement_between_methods": {"the_level_lies": {"in the gap's upper half": "HSE06, DD-r²SCAN, HISS and r²SCAN"}, "the_lower_barrier_on_the_curves_is": {"the electron's": "HSE06, DD-r²SCAN, HISS and r²SCAN"}, "the_electron's_capture_is": {"not inverted": "HSE06, DD-r²SCAN, HISS and r²SCAN"}, "the_hole's_capture_is": {"inverted": "HSE06, DD-r²SCAN, HISS and r²SCAN"}, "range_of_λ_among_the_hybrids_as_percent_of_its_mean": 7}, "atoms_in_HSE06": {"orbital_that_takes_the_carrier": "By Löwdin's projections at x = 0.5 and one k-point, which can make like atoms differ, it has 60% on P1 (mostly p), 7% on Al2 (mostly p), 7% on O3 (mostly p) and 6% on O1 (mostly p), and 0% on the half of the atoms that is furthest from the defect.", "bonds_and_near_distances_that_change_most_Å_from_-3_to_-4": ["Al2–P1 2.621 → 2.274", "Al2–O4 2.014 → 2.212", "Al2–O1 1.873 → 2.031", "Al3–O6 2.172 → 2.297", "O2–P1 1.938 → 2.055", "Al4–O7 2.168 → 2.274"], "columns": "atom | place at x = 0, in Å from the defect's middle | move to x = 1, in Å | moments at x = 0 and 1, in μB | Bader charges likewise", "nearest_atoms": ["P1 | 0.00 0.00 0.00 | -0.21 -0.18 0.02 | 0.50 0.00 | -0.02 -0.69", "O1 | -0.47 -1.81 -0.10 | 0.10 -0.16 0.10 | 0.08 0.00 | -1.68 -1.71", "O2 | -0.73 1.79 -0.12 | -0.04 0.00 -0.06 | 0.06 0.00 | -1.66 -1.68", "Al1 | 0.31 0.05 -2.29 | -0.05 -0.03 0.14 | 0.01 0.00 | 2.52 2.50", "O3 | 2.37 0.18 -0.12 | 0.01 -0.01 0.00 | 0.08 0.00 | -1.68 -1.72", "Al2 | -2.08 -1.30 -0.93 | 0.02 0.11 0.10 | 0.05 0.00 | 2.58 2.53", "Al3 | -1.95 1.36 1.29 | 0.05 -0.09 -0.06 | 0.02 0.00 | 2.59 2.59", "O4 | -1.49 0.00 -2.35 | 0.00 0.16 -0.14 | 0.03 0.00 | -1.75 -1.75", "O5 | -2.81 0.20 -0.08 | -0.16 0.10 -0.06 | 0.05 0.00 | -1.74 -1.75", "Al4 | 0.39 -2.64 1.31 | 0.06 -0.03 0.07 | 0.01 0.00 | 2.59 2.58", "O6 | -2.87 2.76 -0.10 | -0.03 0.05 -0.05 | 0.00 0.00 | -1.72 -1.72", "O7 | -0.37 -4.11 -0.09 | 0.01 -0.09 -0.01 | 0.00 0.00 | -1.72 -1.71"]}, "curves_in_HSE06": {"columns": "x | Q in u½Å | the cell's energy in eV above its own minimum, of P_Al(-3) | of P_Al(-4). Brackets mark a point that the curve leaves out, as one charge's electrons are changing their state there or before it, and a dash one that wasn't obtained.", "points": ["-1.30 | -3.80 | 2.542 | –", "-0.95 | -2.78 | 1.395 | (4.320)", "-0.63 | -1.85 | 0.610 | (3.456)", "-0.32 | -0.92 | 0.147 | 2.529", "0.00 | 0.00 | 0.000 | 1.580", "0.25 | 0.73 | 0.088 | 0.937", "0.50 | 1.46 | 0.348 | 0.438", "0.75 | 2.19 | 0.778 | 0.115", "1.00 | 2.92 | 1.374 | 0.000", "1.28 | 3.73 | 2.231 | 0.161", "1.53 | 4.47 | (3.222) | 0.622", "1.78 | 5.20 | (4.490) | 1.424", "2.03 | 5.93 | – | 2.627"]}, "host_crystal": {"primitive_cell_Å": ["-4.7596 0.0000 0.0000", "2.3798 -4.1219 0.0000", "-2.3798 1.3740 4.3321"], "supercell_matrix": [[-2, -3, -1], [0, 2, -1], [3, 0, -1]], "nearest_image_Å": 12.7, "means_over_directions_in_r²SCAN": {"optical_permittivity": 3.1, "static_permittivity": 10.1, "mean_longitudinal_optical_phonon_meV": 108}, "masses_of_one_band_and_valley_in_HSE06": {"electron": {"density_of_states": 0.38, "harmonic_mean": 0.38}, "hole": {"density_of_states": 2.1, "harmonic_mean": 0.9}}}, "notes_on_the_results": {"notes_with_values_in_HSE06_unless_they_name_another_method": ["P_Al(-3) is never the lowest charge (a negative U), by at least 0.08 eV: -2 and -4 are equal at 7.17 eV from the valence band's edge.", "In HSE06, DD-r²SCAN, HISS and r²SCAN the charge correction of P_Al(-4) is large or fits poorly, so the level is less sure."]}, "run_times": ["HSE06 relaxation and search for lower electronic states in our DFT code, 3 runs (190 atoms): 17 to 27 s each on one H200.", "HSE06 in our DFT code: both charges' relaxations, the points of both curves, and the searches for lower electronic states (190 atoms): 131 s on one H200.", "HSE06 relaxation of the perfect supercell, and band edges in the primitive cell, in our DFT code (190 atoms): 22 s on one H200.", "HSE06 electron–phonon couplings with the band edges in our DFT code (190 atoms): 93 s on one H200.", "DD-r²SCAN in our DFT code: both charges' relaxations, the points of both curves, and the searches for lower electronic states (190 atoms): 181 s on one H200.", "DD-r²SCAN relaxation of the perfect supercell, and band edges in the primitive cell, in our DFT code (190 atoms): 14 s on one H200.", "HISS in our DFT code: both charges' relaxations, the points of both curves, and the searches for lower electronic states (190 atoms): 182 s on one H200.", "HISS relaxation of the perfect supercell, and band edges in the primitive cell, in our DFT code (190 atoms): 28 s on one H200.", "r²SCAN in our DFT code: both charges' relaxations, the points of both curves, and the searches for lower electronic states (190 atoms): 418 s on 32 vCPUs (Intel Xeon).", "r²SCAN relaxation of the perfect supercell, and band edges in the primitive cell, in our DFT code (190 atoms): 12 s on 32 vCPUs (AMD EPYC)."]}